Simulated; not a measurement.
{"formula": "Ce2Sb", "space_group": "I4/mmm", "property": "surface energy and work function", "of": {"face": "(1 0 3)", "terminations": ["Ce, with Sb at 0.33 Å beneath it as cut", "Sb, with Ce at 1.33 Å beneath it as cut"]}, "method": {"name": "r²SCAN+rVV10 on a slab", "program": "dft", "known_error": "In our r²SCAN tests on four faces of Fe and Ni, work functions were 0.25 to 1.0 eV too low, and Fe's mean surface energy matched measurement; other magnets' are untested."}, "notes": ["The slab was started in the crystal's magnetic order, and no other was tried at the face.", "Its f electrons can settle in other orbitals than the crystal's, which isn't checked directly. In our tests that moved a metal's surface energy by about 0.1 J/m², and made an oxide's far too high.", "The surface stress is rough: in our test on one face of a metal, it went from 0.8 to 1.9 N/m with the mesh and the thickness.", "The moments are sizes, for each element's outermost atoms, however deep those lie. Each is within a sphere whose radius is about 0.4 of its atom's shortest bond, so a change in that bond at the face changes the value by that alone.", "The cut breaks 15.8 Ce–Ce (3.17 to 4.06 Å) and 15.8 Ce–Sb (3.27 to 3.33 Å) bonds per nm², for the two new faces together.", "The slab's two sides differ, so its energy and stress are their means, and any pair of numbers is in the order of the terminations.", "The slab is bare and stoichiometric. A learned potential (PET-OMat) chose its cut and starting positions, from which r²SCAN+rVV10 relaxed it, with its middle held. A reconstruction may have been missed, and no other thickness was tried.", "The values leave out spin–orbit coupling.", "The remaining notes are on the crystal's structure and ground state.", "r²SCAN leaves the 4f electron of trivalent Ce at the Fermi level, which can make an insulator a metal. A partly filled 4f shell has several states in r²SCAN, and a calculation can end in one that is up to 0.1 eV per atom above the lowest.", "r²SCAN+rVV10 can give a metal moments that are too large, or that the real one lacks, and can choose the wrong order."], "caution": "Some of these results are doubtful; see the notes after them.", "values": {"mean_surface_energy_J_per_m2": 1.14, "work_function_eV": [3.28, 3.57], "mean_tensile_surface_stress_averaged_over_directions_N_per_m": 0.8, "outer_atoms_move_out_from_slab_middle_A": [{"Ce": -0.17}, {"Sb": -0.13}], "moment_within_spheres_of_topmost_atoms_μB": [{"Ce": 1.21}, {"Ce": 1.25}], "their_moment_within_spheres_in_the_crystal_μB": [{"Ce": 1.1}, {"Ce": 1.17}]}, "structure": {"cell": {"a": 4.482, "c": 18.111}, "sites": [["Ce", "4c", 0, 0.5, 0], ["Ce", "4e", 0, 0, 0.18], ["Sb", "4e", 0, 0, 0.3637]], "relaxed_in": "r²SCAN+rVV10", "starting_structure": "a measured one from the Crystallography Open Database", "slab": {"atoms": 18, "thickness_A": 10.8, "surface_cell": {"a": 4.48, "b": 11.5, "gamma": 101.2}}}, "ground_state": {"method": "r²SCAN+rVV10", "program": "dft", "energy_above_hull_meV_per_atom": 0, "magnetic_order": "ferrimagnetic"}, "notes_on_the_results": {"notes": ["Those differ slightly, which adds to the error of any difference between the runs, and can by itself fail a check.", "Another cut of this face, which the learned potential puts about as low or lower, wasn't calculated to the end or failed a check.", "The remaining notes are on the crystal's structure and ground state.", "A further run with spin–orbit coupling ended with markedly other moments than the ground state's, which may or may not be the coupling's doing."]}, "run_times": {"this_property": ["The learned potential PET-OMat, first guess at the structure, which DFT may not use (6 atoms): 9 s on 4 vCPUs (Intel Xeon).", "The learned potential PET-OMat, screening and relaxations of candidate slabs, 3 runs (at most 96 atoms): from 42 s (1 face) to 4.2 min (12 faces) on 16 vCPUs, summing to 5.8 min.", "r²SCAN+rVV10 relaxation in a fixed cell (12 atoms, 81 k-points, spin-polarised, cell with vacuum, 6 steps): 8.7 min on 16 vCPUs (Intel Xeon).", "r²SCAN+rVV10 single point, 2 runs (spin-polarised): 7.1 min (6 atoms, 1,352 k-points) and 27 min (12 atoms, 169 k-points, cell with vacuum) on 16 vCPUs (Intel Xeon).", "r²SCAN+rVV10 relaxation in a fixed cell, 2 runs (18 atoms, 36 k-points, spin-polarised, cell with vacuum): 21 min (10 steps) and 30 min (8 steps) on 16 vCPUs (Intel Xeon).", "r²SCAN+rVV10 single point, 4 runs (spin-polarised): from 93 s (6 atoms, 1,235 k-points) to 21 min (18 atoms, 65 k-points, cell with vacuum) on 16 vCPUs (Intel Xeon), summing to 37 min.", "r²SCAN+rVV10 relaxation in a fixed cell, with its SCF unconverged, 4 runs (36 atoms, 18 k-points, spin-polarised, cell with vacuum): 73 min to 2.1 h each on 16 vCPUs, summing to 6.5 h.", "r²SCAN+rVV10 relaxation in a fixed cell, out of memory, 2 runs (36 atoms, 18 k-points, spin-polarised, cell with vacuum): 2 to 3 s each on 32 vCPUs (Intel Xeon).", "Together these used 140 vCPU-hours.", "These runs were for 5 cuts of its faces together."]}}